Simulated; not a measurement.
{"formula": "Th2In", "space_group": "I4/mcm", "property": "relaxed structure and formation energy", "method": {"name": "r²SCAN", "program": "our DFT code", "known_error": "On alloys and other crystals with few anions or none in our tests, it missed measured formation enthalpies by 0.05 eV per atom and volumes by 1.5% on average. Its competing phases and elements may have used one too. Put on one zero, their energies agreed within 0.13 meV per atom in nine of ten, but about one magnetic run in fifty ended in another state."}, "notes": ["A learned potential took the relaxation's first steps, and DFT finished it. No distortion of lower symmetry was looked for, except any that an order of spins or orbitals brings, so the crystal may be unstable against one.", "The values with spin–orbit coupling rest on a further run, with no atom moved. All the others leave it out. In our tests on ThN and ThTe, the coupling raised the formation energy by 0.01 eV per atom in our DFT code, but by 0.06 and 0.03 in VASP.", "The hull is built from a list of measured and predicted phases of these elements, in the same method. Most of those were relaxed by a learned potential and then loosely by DFT, which in a few left the potential's cell as it was.", "In our tests the cohesive energies of Th to Cm missed by up to 1 eV per atom.", "The states at the Fermi level are averaged over about 0.1 eV.", "The formation energy is relative to fcc Th and tetragonal In.", "Thorium has no stable isotope, so this crystal is radioactive."], "caution": "Some of these results are doubtful; see the notes after them.", "values": {"formation_energy_eV_per_atom": -0.277, "energy_above_hull_meV_per_atom": 8, "cohesive_energy_eV_per_atom": 5.04, "band_gap_eV": 0.0, "states_at_fermi_level_per_eV_per_atom": 0.81, "unenhanced_sommerfeld_coefficient_mJ_per_K2_per_mol_of_atoms": 1.92, "density_g_per_cm3": 10.39, "volume_Å3_per_atom": 30.84, "magnetic_order": "none", "formation_energy_with_spin_orbit_eV_per_atom": -0.291, "band_gap_with_spin_orbit_eV": 0.0, "states_at_fermi_level_with_spin_orbit_per_eV_per_atom": 0.78, "dimensions_of_bonding": 3, "is_polar": false, "nearest_neighbours_Å": {"In–In": 3.01, "Th–In": 3.33}, "neighbours": {"Th": "4 In at 3.33 Å and 7 Th (1 at 3.38, 2 at 3.71 and 4 at 3.84 Å)", "In": "2 In at 3.01 Å (180° apart) and 8 Th at 3.33 Å"}, "lowest_mixture_of_other_formulas": [{"formula": "Th3In", "space_group": "Pm-3m", "share_of_atoms": 0.667, "formation_energy_eV_per_atom": -0.22, "structure_is_from": "the Materials Project"}, {"formula": "ThIn", "space_group": "Pbcm", "share_of_atoms": 0.333, "formation_energy_eV_per_atom": -0.416}], "energy_above_that_mixture_meV_per_atom": 8}, "structure": {"cell": {"a": 7.84, "c": 6.021}, "sites": [["Th", "8h", 0.1523, 0.6523, 0], ["In", "4a", 0, 0, 0.25]], "relaxed_in": "r²SCAN", "before_relaxation": {"source": "a calculated one from the Materials Project", "space_group": "I4/mcm", "cell": {"a": 7.843, "c": 6.023}, "sites": [["Th", "8h", 0.1526, 0.6526, 0], ["In", "4a", 0, 0, 0.25]]}}, "notes_on_the_results": {"notes": ["Learned potentials relaxed some other structures of this formula and put them higher, and DFT didn't calculate them, so one may still be lower. The nearest is in space group P6_3/mmc, and is estimated to lie about 25 meV per atom higher.", "The relaxed crystal is itself among the listed phases, one from the Materials Project, and the Materials Project or the COD lists a sample in its space group.", "No lower state came from starting with parallel or opposed spins."]}, "run_times": {"relaxation_and_ground_state": ["Our DFT code, r²SCAN single point, 11 runs: from 7 s (6 atoms, 192 k-points, light settings) to 24 s (6 atoms, 192 k-points, spin-polarised, light settings) on 4 vCPUs (AMD EPYC), summing to 2.9 min.", "Our DFT code, r²SCAN relaxation (6 atoms, 256 k-points, 5 steps): 22 s on 4 vCPUs (AMD EPYC).", "Our DFT code, r²SCAN single point with band energies (6 atoms, 256 k-points, bands at 146 k-points): 22 s on 4 vCPUs (AMD EPYC).", "Our DFT code, r²SCAN single point with density of states (6 atoms, 5×5×5 k-mesh, 10×10×10 k-mesh for the density of states): 15 s on 4 vCPUs (AMD EPYC).", "Our DFT code, r²SCAN+SOC single point with density of states (6 atoms, 5×5×5 k-mesh, 10×10×10 k-mesh for the density of states): 17 s on 16 vCPUs (AMD EPYC).", "Together these used 20 vCPU-minutes."]}}